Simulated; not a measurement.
{"formula": "Sn3Te2Se", "space_group": "Immm", "property": "orbital make-up of the electronic states", "method": {"name": "r²SCAN+rVV10, with Löwdin's projections of the states", "program": "our DFT code", "known_error": "In our tests on 61 crystals, our DFT code and VASP agreed within 0.05 eV on a centre and 1 point on a share nine times in ten, but another choice of orbitals often changes a share by 10 to 60% of itself, and typically moves a centre by 0.1 eV, or by 0.3 for an early metal's d and 0.7 for a metal's p."}, "notes": ["Our DFT code projects the states on free atoms' orbitals, made orthogonal by Löwdin's method, and our own script averages over energy, so counts and shares are approximate.", "A shell's centre is the mean energy of the middle 80% of its filled states, over all its element's atoms, and its marks are the means around their 10% and 90% points. Its count includes its share of the bonds, so a formally empty shell has one too.", "Energies are from the Fermi level, and states are counted down to −17 eV. A shell may have gaps between its marks, so its centre is a mean and needn't be a level. Weight in a distant band can pull a mark far out, and the centre too.", "Densities of states are of both spins, and are converged to about 5%, except beside narrow peaks and in dips. Those at the Fermi level are averaged over about 0.1 eV, so beside a steep edge they take in its tail.", "The rest of the states lies in shells that aren't named, such as most elements' outer s, or in no orbital, as between the atoms.", "These states are calculated without spin–orbit coupling, which would split Se 4p, Sn 5p and Te 5p.", "The remaining notes are on the crystal's structure and ground state.", "The ground state's two gaps alone don't show whether spin–orbit coupling has inverted the bands."], "caution": "The crystal's structure or ground state is in some doubt; see the notes after the results.", "structure": {"cell": {"a": 4.396, "b": 6.24, "c": 13.161}, "sites": [["Sn", "2a", 0, 0, 0], ["Sn", "4i", 0, 0, 0.3438], ["Te", "4j", 0.5, 0, 0.1712], ["Se", "2d", 0.5, 0, 0.5]], "relaxed_in": "r²SCAN+rVV10", "starting_structure": "a calculated one from the Alexandria database"}, "values": {"filled_shells": {"Sn 5s": {"electrons_per_atom": 1.9, "centre_eV": -6.61, "lower_mark_eV": -9.5, "upper_mark_eV": -1.4}, "Sn 5p": {"electrons_per_atom": 1.9, "centre_eV": null, "lower_mark_eV": null, "upper_mark_eV": -1.6}, "Te 5s": {"electrons_per_atom": 1.8, "centre_eV": -11.83, "lower_mark_eV": -12.6, "upper_mark_eV": -7.7}, "Te 5p": {"electrons_per_atom": 4.3, "centre_eV": -3.35, "lower_mark_eV": -7.0, "upper_mark_eV": -1.2}, "Se 4p": {"electrons_per_atom": 4.5, "centre_eV": -3.57, "lower_mark_eV": -6.8, "upper_mark_eV": -1.6}}, "states_at_the_fermi_level_per_eV_per_atom": 0.009, "mean_states_per_eV_per_atom_in_ranges_from_the_fermi_level": {"−1.5 to 0 eV": 0.33, "−0.3 to 0 eV": 0.017, "0 to 0.3 eV": 0.058, "0 to 1.5 eV": 0.48}, "shares_at_the_fermi_level_percent": {"Sn 5p": 61, "Te 5p": 10, "Sn 5s": 8, "Te 5s": 7, "Se 4p": 4, "the rest": 10}, "states_at_the_fermi_level_per_eV_per_atom_of_its_element": {"Sn 5s": 0.001, "Sn 5p": 0.011, "Te 5s": 0.002, "Te 5p": 0.003, "Se 4p": 0.002}}, "ground_state": {"method": "r²SCAN+rVV10", "program": "our DFT code", "energy_above_hull_meV_per_atom": 29, "magnetic_order": "none"}, "notes_on_the_results": {"notes": ["Part of Sn 5p lies far down, among the s bands, which pull its lower mark down to −11.6 eV, and can pull its centre too, which comes out at −4.34 eV, so neither is given as a value.", "Within 1.5 eV of the Fermi level the density of states, per eV and atom and averaged over about 0.1 eV, is highest (0.81) at +0.95 eV. Within 1.5 eV of the Fermi level it is lowest (0.004) at −0.05 eV.", "The remaining notes are on the crystal's structure and ground state.", "Another structure of this formula, one from the Materials Project in space group P-3m1, lies 9 meV per atom below the crystal.", "The ground state's bands, in r²SCAN+rVV10, touch or overlap only slightly, and that functional can close a real gap."]}, "run_times": {"this_property": ["Our DFT code, r²SCAN+rVV10 single point with density of states (6 atoms, 7×7×7 k-mesh, 16×16×16 k-mesh for the density of states): 38 s on 16 vCPUs (AMD EPYC)."]}}